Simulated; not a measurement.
{"formula": "La3CuGa10", "space_group": "Pmmm", "property": "orbital make-up of the electronic states", "method": {"name": "r²SCAN, with Löwdin's projections of the states", "program": "our DFT code", "known_error": "In our tests on 61 crystals, our DFT code and VASP agreed within 0.05 eV on a centre and 1 point on a share nine times in ten, but another choice of orbitals often changes a share by 10 to 60% of itself, and typically moves a centre by 0.1 eV, or by 0.3 for an early metal's d and 0.7 for a metal's p."}, "notes": ["Our DFT code projects the states on free atoms' orbitals, made orthogonal by Löwdin's method, and our own script averages over energy, so counts and shares are approximate.", "A shell's centre is the mean energy of the middle 80% of its filled states, over all its element's atoms, and its marks are the means around their 10% and 90% points. Its count includes its share of the bonds, so a formally empty shell has one too.", "Energies are from the Fermi level, and states are counted down to −12 eV, or −17 for La 5d, Ga 4s and Ga 4p. A shell may have gaps between its marks, so its centre is a mean and needn't be a level. Weight in a distant band can pull a mark far out, and the centre too.", "Densities of states are of both spins, and are converged to about 5%, except beside narrow peaks and in dips. Those at the Fermi level are averaged over about 0.1 eV, so beside a steep edge they take in its tail.", "The rest of the states lies in shells that aren't named, such as most elements' outer s, or in no orbital, as between the atoms. Most metals' empty p shells aren't projected on, so their neighbours' counts and shares take in part of that weight.", "The d shell of La is wide enough to take in part of the neighbours' states, so its weight in the filled states and at the Fermi level can be too high.", "The f shell of La is empty in the free atom, so its count is mixed in from other states, and its weight in the filled states and at the Fermi level depends much on the projection."], "structure": {"cell": {"a": 4.329, "b": 4.448, "c": 15.089}, "sites": [["La", "1a", 0, 0, 0], ["La", "2s", 0.5, 0, 0.2526], ["Cu", "1d", 0.5, 0, 0.5], ["Ga", "2q", 0, 0, 0.4144], ["Ga", "2r", 0, 0.5, 0.1601], ["Ga", "2r", 0, 0.5, 0.3222], ["Ga", "2t", 0.5, 0.5, 0.082], ["Ga", "2t", 0.5, 0.5, 0.4158]], "relaxed_in": "r²SCAN", "starting_structure": "a calculated one, made by putting other elements into a structure from the Materials Project or the Crystallography Open Database and relaxing it with the learned potential PET-OMat"}, "values": {"filled_shells": {"La 5d": {"electrons_per_atom": 2.1, "centre_eV": -2.17, "lower_mark_eV": -7.1, "upper_mark_eV": -0.3}, "La 4f": {"electrons_per_atom": 0.1, "centre_eV": -1.61, "lower_mark_eV": -4.9, "upper_mark_eV": -0.2}, "Cu 3d": {"electrons_per_atom": 9.7, "centre_eV": -3.87, "lower_mark_eV": -4.7, "upper_mark_eV": -2.9}, "Ga 4s": {"electrons_per_atom": 1.0, "centre_eV": -6.8, "lower_mark_eV": -9.6, "upper_mark_eV": -2.8}, "Ga 4p": {"electrons_per_atom": 2.1, "centre_eV": -3.12, "lower_mark_eV": -7.8, "upper_mark_eV": -0.8}}, "states_at_the_fermi_level_per_eV_per_atom": 0.31, "mean_states_per_eV_per_atom_in_ranges_from_the_fermi_level": {"−1.5 to 0 eV": 0.48, "−0.3 to 0 eV": 0.28, "0 to 0.3 eV": 0.25, "0 to 1.5 eV": 0.38}, "shares_at_the_fermi_level_percent": {"La 5d": 44, "Ga 4p": 40, "Ga 4s": 6, "La 4f": 5, "Cu 3d": 1, "the rest": 3}, "states_at_the_fermi_level_per_eV_per_atom_of_its_element": {"La 5d": 0.64, "La 4f": 0.078, "Cu 3d": 0.059, "Ga 4s": 0.025, "Ga 4p": 0.17}}, "ground_state": {"method": "r²SCAN", "program": "our DFT code", "energy_above_hull_meV_per_atom": 3, "magnetic_order": "none"}, "notes_on_the_results": {"notes": ["Within 1.5 eV of the Fermi level the density of states, per eV and atom and averaged over about 0.1 eV, is highest (0.76) at +1.40 eV. Within 1.5 eV of the Fermi level it is lowest (0.19) at +0.60 eV."]}, "run_times": {"this_property": ["Our DFT code, r²SCAN single point with density of states (14 atoms, 192 k-points, 1,125-point k-mesh for the density of states): 52 s on 16 vCPUs (AMD EPYC)."]}}